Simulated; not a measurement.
{"formula": "PrH2", "space_group": "Fm-3m", "property": "relaxed structure and ground state", "method": {"name": "vdW-DF2", "program": "VASP 6.6.1", "in_general": "The crystal is relaxed with density functional theory in VASP, a plane-wave PAW code, using vdW-DF2, a nonlocal van der Waals functional, with spin. DFT starts from a learned potential's guess (PET-MAD or PET-OMat) where that lies near the starting structure, and from the starting structure too where the guess goes far. A few collinear magnetic orders are tried wherever a moment survives, and the relaxation keeps the starting symmetry unless such an order lowers it. All this is at 0 K, for perfectly ordered crystals, without zero-point energy, spin–orbit coupling or a Hubbard U. VASP gives the energies, forces and stresses, and our own optimiser moves the atoms and the cell, with the stress corrected for the finite cutoff.", "caveats": ["Holding 4f in the core can leave false steps in formation energy against La and Lu, which keep it in the valence. We haven't measured them in vdW-DF2. A frozen 4f shell overstates the lanthanides' contraction. In our r²SCAN tests against measured cells, insulators' volumes were typically 2% too large with Pr or Nd and 1 to 2% too small with Dy to Tm, against 0.5% too large with Y, La or Lu.", "Our PAW files hold the 4f electrons of Pr in the core, as those of a trivalent ion, so its 4f moments and levels are left out unless a method treats that shell by name."]}, "notes": ["Pr is calculated as trivalent, with its 4f electrons held in the core, so their moment and levels are left out.", "Holding 4f in the core can leave false steps in formation energy against La and Lu, which keep it in the valence. We haven't measured them in vdW-DF2. A frozen 4f shell overstates the lanthanides' contraction. In our r²SCAN tests against measured cells, insulators' volumes were typically 2% too large with Pr or Nd and 1 to 2% too small with Dy to Tm, against 0.5% too large with Y, La or Lu."], "values": {"volume_Å3_per_atom": 15.14, "density_g_per_cm3": 5.23, "formation_energy_eV_per_atom": -0.668, "band_gap_eV": 0.0, "magnetic_order_without_4f_moments": "none"}, "structure": {"cell": {"a": 5.664}, "sites": [["Pr", "4a", 0, 0, 0], ["H", "8c", 0.25, 0.25, 0.25]], "relaxed_in": "vdW-DF2", "starting_structure": "a measured one, of the deuterated compound, from the Crystallography Open Database", "before_relaxation": {"space_group": "Fm-3m", "cell": {"a": 5.491}, "sites": [["Pr", "4a", 0, 0, 0], ["H", "8c", 0.25, 0.25, 0.25]]}}, "measured": ["Measured at an unlisted temperature: a = 5.491 Å (Arons and Cable, Solid State Communications 55, 835, 1985; COD 1537670). That crystal had deuterium in place of hydrogen. The relaxed volume is 9.8% larger."], "notes_on_the_results": {"notes": ["Relaxed PrH₂: space group Fm-3m, 3 atoms in the primitive cell, 15.14 Å³ per atom, 5.23 g/cm³", "Neighbours: Pr has 8 H at 2.45 Å [PrH₈ cube]. H has 4 Pr at 2.45 Å.", "Formation energy: −0.668 eV per atom, from double hcp Pr (space group P6_3/mmc) and H₂ molecules.", "Magnetism: no moments. No lower state came from starting with parallel spins. The first, coarse run had moments, which died in the relaxation. Pr's 4f moment is left out, since its 4f electrons are held in the core.", "Band gap (vdW-DF2): none, so it is a metal. The density of states at the Fermi level, averaged over about 0.1 eV, is 0.30 per eV per atom."]}, "run_times": {"this_calculation": ["VASP, vdW-DF2 single point, 3 runs (3 atoms, light settings): from 8 s (5×5×5 k-mesh, spin-polarised) to 12 s (8×8×8 k-mesh, spin-polarised) on 16 vCPUs, summing to 30 s.", "The learned potential PET-OMat, finite-difference Hessian to precondition DFT's relaxation, 3 runs (3 atoms): 11 to 14 s each on 4 vCPUs (Intel Xeon), summing to 39 s.", "VASP, vdW-DF2 relaxation, 3 runs (3 atoms, 3 steps): from 35 s (432 k-points, spin-polarised) to 43 s (13×13×13 k-mesh) on 16 vCPUs, summing to 1.9 min.", "VASP, vdW-DF2 single point with band energies (3 atoms, 1,024 k-points, bands at 96 k-points): 16 s on 16 vCPUs (AMD EPYC).", "Together these used 46 vCPU-minutes."]}}